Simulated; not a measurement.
{"formula": "TlYBr4", "space_group": "C2/m", "property": "orbital make-up of the electronic states", "method": {"name": "r²SCAN+rVV10, with Löwdin's projections of the states", "program": "our DFT code", "known_error": "In our tests on 61 crystals, our DFT code and VASP agreed within 0.05 eV on a centre and 1 point on a share nine times in ten, but another choice of orbitals often changes a share by 10 to 60% of itself, and typically moves a centre by 0.1 eV, or by 0.3 for an early metal's d and 0.7 for a metal's p."}, "notes": ["Our DFT code projects the states on free atoms' orbitals, made orthogonal by Löwdin's method, and our own script averages over energy, so counts and shares are approximate.", "A shell's centre is the mean energy of the middle 80% of its filled states, over all its element's atoms, and its marks are the means around their 10% and 90% points. Its count includes its share of the bonds, so a formally empty shell has one too.", "Energies are from the valence-band top, and states are counted down to −17 eV. A shell may have gaps between its marks, so its centre is a mean and needn't be a level. Weight in a distant band can pull a mark far out, and the centre too.", "The shares of the highest filled and the lowest empty state are means over any states that are degenerate with them. Those within 0.3 eV can differ, since a flatter band nearby can outweigh that state.", "The rest of the states lies in shells that aren't named, such as most elements' outer s, or in no orbital, as between the atoms. Most metals' empty p shells aren't projected on, so their neighbours' counts and shares take in part of that weight.", "The d shell of Y is wide enough to take in part of the neighbours' states, so its weight in the filled states can be too high.", "These states are calculated without spin–orbit coupling, which would split Br 4p and Tl 6p.", "The remaining notes are on the crystal's structure and ground state.", "The gap of a halide in r²SCAN+rVV10 is typically 25 to 35% too narrow, by our tests."], "structure": {"cell": {"a": 12.388, "b": 4.206, "c": 8.294, "beta": 105.35}, "sites": [["Tl", "2a", 0, 0, 0], ["Y", "2d", 0, 0.5, 0.5], ["Br", "4i", 0.1255, 0, 0.4083], ["Br", "4i", 0.3625, 0, 0.1798]], "relaxed_in": "r²SCAN+rVV10", "starting_structure": "a calculated one from the Alexandria database"}, "values": {"filled_shells": {"Tl 6s": {"electrons_per_atom": 2.0, "centre_eV": -3.44, "lower_mark_eV": -4.6, "upper_mark_eV": -0.4}, "Tl 6p": {"electrons_per_atom": 0.8, "centre_eV": null, "lower_mark_eV": null, "upper_mark_eV": -1.2}, "Y 4d": {"electrons_per_atom": 1.6, "centre_eV": null, "lower_mark_eV": null, "upper_mark_eV": -1.2}, "Br 4p": {"electrons_per_atom": 5.4, "centre_eV": -1.93, "lower_mark_eV": -3.3, "upper_mark_eV": -0.8}}, "shares_within_0.3_eV_of_the_valence_band_top_percent": {"Br 4p": 74, "Tl 6s": 23, "Y 4d": 2, "the rest": 1}, "shares_within_0.3_eV_of_the_conduction_band_bottom_percent": {"Y 4d": 85, "Br 4p": 6, "the rest": 9}, "shares_of_the_highest_filled_state_percent": {"Br 4p": 77, "Tl 6s": 22, "the rest": 1}, "shares_of_the_lowest_empty_state_percent": {"Y 4d": 86, "Br 4p": 4, "Tl 6p": 1, "the rest": 9}}, "ground_state": {"method": "r²SCAN+rVV10", "program": "our DFT code", "energy_above_hull_meV_per_atom": 57, "magnetic_order": "none"}, "notes_on_the_results": {"notes": ["Part of Tl 6p lies far down, among the s bands, which pull its lower mark down to −13.9 eV, and can pull its centre too, which comes out at −4.09 eV, so neither is given as a value.", "Part of Y 4d lies far down, among the s bands, which pull its lower mark down to −13.3 eV, and can pull its centre too, which comes out at −3.49 eV, so neither is given as a value."]}, "run_times": {"this_property": ["Our DFT code, r²SCAN+rVV10 single point with density of states (6 atoms, 196 k-points, 1,372-point k-mesh for the density of states): 32 s on 16 vCPUs (Intel Xeon)."]}}